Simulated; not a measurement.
{"formula": "P2TeSe6", "space_group": "R3", "property": "refractive index and optical absorption", "method": {"name": "r²SCAN+rVV10 by independent particles, moved to HSE06's gap, without excitons, local fields, phonons or spin–orbit coupling", "program": "dft", "known_error": "In our tests on 54 crystals with direct gaps over 1.2 eV, it missed the refractive index measured below the gap by 3% on average, while Abbe numbers were about a quarter too high, and absorption near the edge was often only half the measured."}, "notes": ["Local fields would lower the index and the absorption most for light polarised perpendicular to its layers. In our tests on four layered semiconductors, that index less the one within the layers was 0.2 to 0.6 too high, so a large birefringence may be half the real one, and a small one many times too small or of the wrong sign. If p, d or f levels of Te form a band edge, spin–orbit coupling mixes them, which can brighten a weak or forbidden transition, though not one that parity forbids.", "The onsets share the error of HSE06's gap. In our tests on 150 semiconductors to which it gave 1 to 4 eV, HSE06 missed the measured gap by 0.3 eV on average, and was up to about 1 eV too narrow in ionic ones.", "Coordinates of k are in the reciprocal axes of the conventional cell.", "The remaining notes are on the crystal's structure and ground state.", "The gap in r²SCAN+rVV10 is typically 20 to 30% too narrow, by our tests.", "With spin–orbit coupling a gap in r²SCAN+rVV10 is usually too narrow, so it needn't be nearer the real one than the gap without."], "caution": "Some of these results are doubtful; see the notes after them.", "values": {"refractive_index_at_long_wavelengths": 3.41, "electronic_permittivity": 11.6, "refractive_index_at_589_nm": 5.21, "refractive_index_at_589_nm_by_polarisation": {"across c": 5.61, "along c": 4.32}, "birefringence_at_long_wavelengths": 0.455, "birefringence_at_589_nm": 1.29, "abbe_number": null, "onset_of_direct_absorption_at_1_per_μm_eV": 2.01, "onset_above_band_gap_eV": 0.17, "onset_of_direct_absorption_at_10_per_μm_eV": 2.06, "direct_absorption_at_589_nm_per_μm": 20, "efficiency_of_an_ideal_solar_cell_0.5_μm_thick_by_direct_absorption_percent": 20.2}, "structure": {"cell": {"a": 6.466, "c": 20.009}, "sites": [["P", "3a", 0, 0, 0], ["P", "3a", 0, 0, 0.112], ["Te", "3a", 0, 0, 0.3881], ["Se", "9b", 0.0106, 0.6709, 0.8098], ["Se", "9b", 0.0183, 0.3342, 0.6357]], "relaxed_in": "r²SCAN+rVV10", "starting_structure": "a guess, made by putting other elements into another crystal's structure, and relaxing or resizing it with learned potentials"}, "ground_state": {"method": "r²SCAN+rVV10", "program": "dft", "energy_above_hull_meV_per_atom": 0, "magnetic_order": "none"}, "notes_on_the_results": {"notes": ["Every transition is moved up by 0.37 eV, which makes the least direct gap 2.01 eV, as in HSE06. The band gap in HSE06 is 1.84 eV, and without phonons nothing is absorbed between the two.", "The transition across r²SCAN+rVV10's least direct gap, at a point near k = (0.32, −0.15, 0.16), is weak: its Kane energy 2|p|²/m is 0.77 eV, as a mean over polarisations (0.96 across c and 0.38 along c). The first transition at that point whose mean Kane energy is 1 eV or more lies 0.40 eV higher. But absorption is strong just above that gap, so the transition across the least direct gap doesn't describe the edge.", "The polarisations' onsets lie close together: their spread, from where one reaches 1 per μm to where all do, is 0.01 eV.", "Up to 9 eV, the mean ε₂, smoothed, has peaks of 23 at 2.6 eV, 4.7 at 6.7 eV and 6.6 at 8.2 eV.", "Light of 589 nm lies above the direct gap, so the index there is the real part of a complex one, which we haven't tested and which can change fast with the wavelength. The mean index rises by 0.3995 from 656 to 486 nm, for an Abbe number of 10.5, which doesn't count, since the crystal absorbs at or near those wavelengths.", "Sunlight (AM1.5G) offers 18.6 mA/cm² above the band gap of 1.84 eV, of which a film 500 nm thick on a mirror, with no reflection at its front, absorbs 14.3 by direct transitions. With only the radiative loss of a perfect absorber with that gap, a film's efficiency would be 20.2%.", "Spin–orbit coupling, which is left out, narrows the least direct gap by 0.26 eV, and may move the onsets by as much."]}, "run_times": {"this_property": ["HSE06 single point with band energies (9 atoms, 50 k-points, bands at 7 k-points): 33 s on 16 vCPUs (AMD EPYC).", "r²SCAN+rVV10 single point with independent-particle optics, 2 runs (9 atoms, 81 k-points): 39 s (1 k-point for the optics, 17 empty bands) and 4.8 min (44 empty bands) on 4 vCPUs (AMD EPYC).", "Together these used 31 vCPU-minutes."]}}